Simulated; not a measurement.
{"material": "amorphous SiO₂/largely crystalline HfO₂ with an oxide layer of 50% Po and 50% Zr", "family": "dipole layers between amorphous silica and largely crystalline hafnia", "design": {"dopant": "Zr", "codopant": "Po", "share": 50}, "added_cations_1e14_per_cm2": {"Po": 3.63, "Zr": 3.63}, "method": "Learned potentials made this structure. NEP89 quenched the two films, and PET-MAD relaxed them, and then, with every mass set to 25 u, melted the middle of the stack at 5000 K, held it at 3200 K for 4.5 ps, cooled it to 1400 K in 9 ps and then to 100 K, and relaxed it. r²SCAN at 500 eV (PAW, Γ point, dipole correction) then relaxed it for up to 12 steps, towards 0.12 eV/Å. Atoms tagged 0 stayed where the potentials put them, and those tagged 2 moved as one body. The undoped stacks' and crystalline oxides' values were calculated beforehand in the DFT code, with the same PAW files. A threshold shift is the vacuum step of a blank, which is the same stack with a layer of HfO₂, less this stack's.", "check_against_measurements": "This method missed its check: for six elements, differences between mean shifts were 0.32 V off, where 0.25 was allowed and predicting no change gives 0.44. That supports a large change's direction, and not its size. The other quantities are unchecked. No measured shift was compared for Po. No measured shift was compared for Zr.", "limits": "There is no silicon channel, gate metal or fixed charge, and the layer was put at the interface by hand. The potentials have no explicit long-range electrostatics. PET-MAD's energies favour large dipoles more than r²SCAN's do, so it probably exaggerates differences between layers. The slab's free faces can set its gap. The melt's height is fixed by an assumed volume for each oxide, which the added thickness mostly repeats.", "note": "This is one small glass. Its step scatters from glass to glass by 0.6 to 1.2 V, depending on the layer, so only the mean of many is a prediction. A state's shares are as the DFT code divides it among the atoms, and another division would give other shares.", "zero_of_the_shifts": "The blank only adds HfO₂ to HfO₂, which should shift nothing, yet its vacuum step lies 0.26 ± 0.05 V from that of the stack with no layer, for an unknown cause. So the zero of these shifts is unsure by about that much, and those from the blank were mostly more negative than the measured ones.", "threshold_shift_of_all_cells_V": {"mean": -0.656, "standard_error": 0.065, "cells": 125, "mean_from_the_stack_with_no_layer": -0.385}, "r2SCAN": {"vacuum_step_hafnia_less_silica_eV": -1.034, "slab_gap_eV": 3.419, "highest_filled_state_shares": {"O": 0.94, "Si": 0.0, "Hf": 0.04, "Zr": 0.02, "Po": 0.0}, "lowest_empty_state_shares": {"O": 0.43, "Si": 0.01, "Hf": 0.01, "Zr": 0.16, "Po": 0.39}, "threshold_shift_V": -0.647, "largest_force_left_eV_per_angstrom": 4.962, "dopants": {"Po": {"effective_coordination_number": 3.72, "oxygen_bond_angstrom": 2.085, "share_of_its_oxygens_on_Si": 0.31, "share_of_its_oxygens_on_Hf": 0.31}, "Zr": {"effective_coordination_number": 5.22, "oxygen_bond_angstrom": 2.054, "share_of_its_oxygens_on_Si": 0.33, "share_of_its_oxygens_on_Hf": 0.39}}, "Si_O_Si_bridges": 43, "oxygens_on_one_Si": 10, "O_O_bonds": 0}, "structure_from_the_learned_potentials": {"cell_angstrom": [10.5, 10.5, 30.0], "elements": "O O Si O O Si O Si Si O O O Si O O O O O O O O O O Si O O O O O Si Si O Si Si O O O O Si O O O O Si Si O Si Si Si O O Si Si O Si O O O Si O O O Si O Si O O Si O O O Si O O Hf O O O Hf O Hf O O O O O O Hf O O Hf O O O O O Hf O Hf O Hf O Hf O Hf Hf O Hf Hf Hf O Hf O O Hf O O Hf O Hf O Hf O O O O O O O O Hf Hf O Hf O O O O Hf O Hf O O O O Zr Zr O O O O O O Zr O O O O O Zr O Po Po O O Po O Po", "tags": "101110010000011110111100011001100101111000100010100000101101001000011010121221211211122112111121122211222212222121212122112212211112111222211212111111111111111111111111", "positions_angstrom": [[9.824, 3.512, 11.385], [4.267, 9.809, 9.026], [2.777, 1.761, 11.691], [8.169, 3.722, 17.374], [10.187, 0.832, 11.187], [1.011, 0.326, 6.979], [6.202, 9.382, 7.106], [9.168, 2.118, 10.922], [4.406, 6.244, 7.448], [1.91, 1.123, 5.878], [3.037, 5.492, 7.839], [6.726, 3.792, 5.418], [10.164, 8.204, 6.866], [1.282, 6.578, 10.031], [6.352, 9.095, 14.016], [3.055, 0.471, 12.64], [10.345, 4.005, 13.936], [7.624, 4.59, 7.836], [2.369, 9.248, 10.748], [8.214, 6.208, 18.446], [4.028, 2.788, 11.62], [2.633, 1.241, 10.172], [8.337, 10.475, 8.097], [10.288, 6.881, 9.408], [7.386, 8.302, 9.145], [1.873, 4.052, 9.592], [8.362, 9.498, 11.125], [5.408, 3.419, 7.7], [9.9, 5.67, 8.402], [3.117, 9.391, 12.195], [5.751, 8.184, 12.802], [10.489, 1.35, 7.685], [3.357, 1.663, 6.404], [2.105, 5.306, 10.627], [8.288, 2.269, 6.765], [1.368, 5.058, 12.061], [3.721, 5.322, 10.928], [9.463, 7.678, 16.865], [7.897, 8.057, 10.655], [9.252, 4.658, 5.914], [2.946, 2.609, 7.686], [0.332, 9.541, 6.253], [8.054, 2.468, 15.109], [2.288, 4.052, 8.014], [7.985, 3.82, 6.446], [8.599, 2.178, 9.4], [8.982, 0.095, 12.08], [4.647, 9.438, 7.485], [2.778, 10.256, 9.544], [0.233, 6.815, 6.232], [1.908, 10.267, 8.203], [6.268, 4.406, 8.69], [8.918, 1.454, 8.003], [4.84, 5.424, 6.082], [4.853, 4.19, 11.392], [10.433, 8.205, 8.481], [4.693, 9.078, 11.95], [6.047, 3.986, 10.252], [7.622, 9.087, 7.76], [9.177, 7.043, 10.575], [4.16, 0.255, 6.632], [5.475, 5.844, 8.656], [0.506, 3.76, 12.494], [4.175, 7.852, 7.238], [10.364, 5.351, 6.87], [8.543, 8.26, 6.707], [1.026, 4.237, 7.013], [8.035, 6.812, 16.917], [4.906, 7.014, 13.498], [4.233, 2.712, 5.488], [6.84, 7.542, 11.756], [5.255, 3.833, 6.104], [1.403, 6.738, 15.42], [6.672, 0.69, 24.521], [6.858, 2.309, 20.41], [6.675, 4.19, 24.531], [1.421, 0.688, 24.522], [0.4, 9.411, 19.022], [2.716, 9.431, 24.153], [0.253, 5.966, 18.935], [6.948, 5.891, 20.421], [9.442, 2.438, 22.762], [5.677, 9.259, 18.962], [8.131, 0.657, 20.858], [0.312, 4.308, 20.896], [9.114, 7.69, 24.574], [6.72, 5.937, 22.57], [4.239, 4.274, 19.412], [5.611, 4.177, 20.963], [6.717, 9.44, 22.564], [1.646, 5.956, 20.477], [2.443, 8.432, 13.306], [2.856, 7.729, 20.749], [5.587, 7.643, 20.935], [6.721, 2.447, 22.568], [5.589, 3.379, 16.04], [9.531, 4.27, 18.828], [1.469, 5.934, 22.57], [2.719, 2.434, 24.156], [6.673, 7.691, 24.523], [7.048, 9.392, 20.473], [8.392, 9.362, 18.95], [7.968, 9.437, 24.148], [4.189, 9.433, 22.762], [0.055, 0.688, 23.048], [7.969, 2.436, 24.152], [5.549, 0.613, 20.787], [7.969, 5.937, 24.155], [2.718, 5.932, 24.157], [0.054, 7.687, 23.049], [3.862, 7.684, 24.58], [4.522, 0.463, 18.933], [3.867, 4.183, 24.582], [7.662, 1.573, 18.685], [5.303, 7.685, 23.052], [0.339, 7.66, 20.913], [4.191, 5.935, 22.769], [9.522, 0.582, 19.205], [1.421, 7.684, 24.525], [0.058, 4.188, 23.052], [0.042, 4.091, 16.873], [1.814, 9.572, 20.402], [9.113, 0.685, 24.573], [9.44, 9.438, 22.756], [8.021, 4.119, 20.203], [3.861, 0.679, 24.575], [1.471, 2.444, 22.568], [0.502, 9.534, 15.564], [0.418, 0.691, 20.902], [2.834, 0.966, 20.107], [4.284, 7.657, 19.339], [5.308, 4.187, 23.056], [3.058, 5.99, 18.892], [1.536, 2.567, 20.409], [5.26, 2.517, 18.975], [4.194, 2.437, 22.768], [1.467, 9.435, 22.566], [9.117, 4.185, 24.576], [5.303, 0.685, 23.05], [8.145, 7.552, 20.652], [9.662, 7.769, 19.237], [1.424, 4.187, 24.53], [5.334, 0.594, 16.996], [9.441, 5.937, 22.766], [6.766, 7.744, 16.816], [3.387, 7.271, 14.701], [9.043, 4.104, 15.484], [5.482, 4.434, 12.862], [7.759, 0.14, 15.982], [3.672, 5.232, 15.121], [2.875, 4.205, 20.856], [5.521, 5.893, 19.014], [4.203, 8.461, 15.986], [6.943, 2.036, 16.833], [9.953, 0.928, 17.281], [8.07, 1.494, 11.999], [8.192, 5.905, 15.584], [2.508, 2.917, 15.653], [10.39, 2.512, 19.213], [6.024, 9.361, 15.969], [3.204, 9.356, 18.843], [10.304, 7.815, 14.91], [4.365, 3.435, 14.463], [1.549, 2.519, 12.428], [9.298, 9.941, 13.508], [9.686, 0.717, 15.32], [2.536, 3.314, 18.516], [2.07, 4.487, 16.793]]}, "structure_after_r2SCAN": {"cell_angstrom": [10.5, 10.5, 30.0], "elements": "O O Si O O Si O Si Si O O O Si O O O O O O O O O O Si O O O O O Si Si O Si Si O O O O Si O O O O Si Si O Si Si Si O O Si Si O Si O O O Si O O O Si O Si O O Si O O O Si O O Hf O O O Hf O Hf O O O O O O Hf O O Hf O O O O O Hf O Hf O Hf O Hf O Hf Hf O Hf Hf Hf O Hf O O Hf O O Hf O Hf O Hf O O O O O O O O Hf Hf O Hf O O O O Hf O Hf O O O O Zr Zr O O O O O O Zr O O O O O Zr O Po Po O O Po O Po", "tags": "101110010000011110111100011001100101111000100010100000101101001000011010121221211211122112111121122211222212222121212122112212211112111222211212111111111111111111111111", "positions_angstrom": [[9.952, 3.592, 11.266], [4.267, 9.809, 9.026], [2.935, 1.826, 11.66], [8.487, 4.122, 17.158], [10.443, 0.925, 10.903], [1.011, 0.326, 6.979], [6.202, 9.382, 7.106], [9.344, 2.17, 10.837], [4.406, 6.244, 7.448], [1.91, 1.123, 5.878], [3.037, 5.492, 7.839], [6.726, 3.792, 5.418], [10.164, 8.204, 6.866], [1.296, 6.608, 10.014], [6.268, 9.49, 14.066], [3.246, 0.583, 12.657], [10.544, 3.878, 13.846], [7.624, 4.59, 7.836], [2.398, 9.345, 10.845], [8.827, 6.562, 18.06], [4.123, 2.92, 11.692], [2.85, 1.282, 10.148], [8.337, 10.475, 8.097], [10.288, 6.881, 9.408], [7.386, 8.302, 9.145], [1.905, 4.066, 9.597], [8.695, 9.579, 10.852], [5.408, 3.419, 7.7], [9.9, 5.67, 8.402], [3.248, 9.503, 12.245], [5.899, 8.457, 12.846], [10.489, 1.35, 7.685], [3.357, 1.663, 6.404], [2.166, 5.356, 10.578], [8.288, 2.269, 6.765], [1.501, 5.086, 12.039], [3.782, 5.41, 10.83], [10.049, 8.071, 16.484], [8.017, 8.154, 10.619], [9.252, 4.658, 5.914], [2.946, 2.609, 7.686], [0.332, 9.541, 6.253], [8.005, 2.879, 14.882], [2.288, 4.052, 8.014], [7.985, 3.82, 6.446], [8.599, 2.178, 9.4], [9.375, 0.084, 11.863], [4.647, 9.438, 7.485], [2.797, 10.279, 9.55], [0.233, 6.815, 6.232], [1.908, 10.267, 8.203], [6.268, 4.406, 8.69], [8.918, 1.454, 8.003], [4.84, 5.424, 6.082], [4.914, 4.322, 11.365], [10.433, 8.205, 8.481], [4.783, 9.149, 11.885], [6.097, 4.007, 10.25], [7.622, 9.087, 7.76], [9.184, 7.017, 10.571], [4.16, 0.255, 6.632], [5.475, 5.844, 8.656], [0.644, 3.765, 12.386], [4.175, 7.852, 7.238], [10.364, 5.351, 6.87], [8.543, 8.26, 6.707], [1.026, 4.237, 7.013], [8.659, 7.182, 16.53], [5.191, 7.222, 13.563], [4.233, 2.712, 5.488], [7.051, 7.863, 11.867], [5.255, 3.833, 6.104], [1.979, 7.162, 15.602], [7.23, 1.096, 24.062], [7.473, 2.717, 20.032], [7.234, 4.595, 24.072], [1.979, 1.094, 24.063], [0.954, 9.836, 18.541], [3.275, 9.836, 23.694], [0.844, 6.36, 18.528], [7.448, 6.35, 19.971], [10.001, 2.844, 22.303], [6.254, 9.77, 18.339], [8.72, 1.052, 20.455], [0.854, 4.706, 20.441], [9.672, 8.096, 24.115], [7.279, 6.342, 22.111], [4.84, 4.663, 18.878], [6.125, 4.619, 20.492], [7.275, 9.846, 22.105], [2.269, 6.364, 20.008], [2.702, 8.614, 13.514], [3.428, 8.069, 20.079], [6.129, 8.108, 20.344], [7.28, 2.852, 22.109], [5.699, 3.96, 16.241], [10.076, 4.703, 18.554], [2.027, 6.34, 22.111], [3.277, 2.84, 23.696], [7.231, 8.097, 24.064], [7.574, 9.787, 19.999], [8.957, 9.769, 18.518], [8.527, 9.842, 23.689], [4.747, 9.838, 22.303], [0.613, 1.094, 22.589], [8.528, 2.842, 23.693], [6.128, 0.979, 20.376], [8.528, 6.343, 23.696], [3.276, 6.338, 23.698], [0.612, 8.093, 22.59], [4.421, 8.09, 24.121], [4.976, 0.935, 18.646], [4.425, 4.588, 24.123], [8.189, 1.886, 18.309], [5.862, 8.09, 22.593], [0.929, 8.111, 20.46], [4.75, 6.34, 22.31], [10.083, 0.983, 18.782], [1.979, 8.089, 24.066], [0.616, 4.593, 22.593], [0.353, 4.494, 16.556], [2.341, 9.925, 19.972], [9.672, 1.09, 24.114], [9.999, 9.844, 22.297], [8.56, 4.532, 19.883], [4.42, 1.085, 24.116], [2.03, 2.85, 22.11], [0.937, 10.053, 15.321], [0.954, 1.073, 20.45], [3.404, 1.36, 19.897], [4.813, 8.064, 18.528], [5.866, 4.592, 22.597], [3.595, 6.275, 18.28], [2.103, 2.953, 19.986], [5.907, 2.891, 18.605], [4.752, 2.842, 22.309], [2.026, 9.841, 22.107], [9.675, 4.591, 24.117], [5.861, 1.09, 22.591], [8.711, 7.965, 20.211], [10.232, 8.181, 18.8], [1.983, 4.592, 24.071], [5.56, 1.084, 16.626], [10.0, 6.343, 22.307], [7.397, 8.095, 16.525], [3.919, 7.464, 15.012], [9.23, 4.389, 15.291], [5.565, 4.693, 12.782], [8.111, 0.388, 15.818], [3.965, 5.452, 15.016], [3.432, 4.627, 20.327], [6.088, 6.28, 18.503], [4.789, 8.266, 16.66], [7.178, 2.524, 16.693], [10.415, 1.521, 16.811], [8.435, 1.457, 12.025], [8.715, 6.296, 15.181], [2.806, 3.179, 15.208], [10.946, 2.91, 18.798], [6.444, 9.759, 16.079], [3.72, 9.874, 18.454], [11.1, 8.24, 14.61], [4.768, 3.612, 14.479], [1.618, 2.491, 12.292], [9.79, 9.902, 13.238], [9.906, 0.989, 15.002], [3.147, 3.469, 18.092], [2.408, 4.68, 16.523]]}, "run_times": ["melt and quench of 2 cells with the learned potential PET-MAD, 64 runs (168 atoms): 2,238 to 5,325 s each on 4 vCPUs (AMD EPYC, Intel Xeon).", "r²SCAN relaxation, 127 runs (168 atoms): 553 to 5,381 s each on 16 vCPUs (AMD EPYC, Intel Xeon).", "HSE06 single point, 4 runs (168 atoms): 785 to 1,457 s each on 16 vCPUs (AMD EPYC, Intel Xeon)."]}